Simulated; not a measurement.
{"formula": "BiInTa2O8", "space_group": "P-1", "property": "dielectric response", "method": {"name": "r²SCAN perturbation theory, at 0 K", "program": "dft", "known_error": "In our tests of r²SCAN on salts of Pb or Bi, without spin–orbit coupling, the static permittivity was typically 17% from the measured one and up to 68% (12 crystals), and no electronic permittivity under 10 was compared with a measurement."}, "notes": ["The indices and the reflectance, at normal incidence, hold well below the gap and above the vibrations, and the polarisability is by Clausius and Mossotti's relation. A single permittivity is a mean over directions, and the single index and the reflectance follow from the mean electronic permittivity. The principal indices are listed lowest first, and the birefringence is their spread.", "Tensors have x along a and y in the plane of a and b, and a Born tensor is that of the atom at its site's listed position, with a row for each direction of the field. An element's sites are numbered in the structure's order.", "The listed frequencies are harmonic, at Γ and transverse, with each degenerate set given once. Stability away from Γ wasn't calculated.", "The remaining notes are on the crystal's structure and ground state.", "With spin–orbit coupling a gap in r²SCAN is usually too narrow, so it needn't be nearer the real one than the gap without."], "caution": "Some of these results are doubtful; see the notes after them.", "values": {"static_permittivity": 38.7, "electronic_permittivity": 5.25, "ionic_permittivity": 33.5, "refractive_index": 2.29, "principal_refractive_indices": [2.252, 2.284, 2.337], "birefringence": 0.085, "reflectance_below_the_gap": 0.154, "electronic_polarisability_Å3_per_formula_unit": 21.4, "static_permittivity_tensor": [[47.7, 6.2, -2.3], [6.2, 39.5, -2.9], [-2.3, -2.9, 29.0]], "electronic_permittivity_tensor": [[5.46, -0.01, 0], [-0.01, 5.21, 0.02], [0, 0.02, 5.08]], "born_charges_e": [{"site": "Bi", "mean": 4.76, "tensor": [[5.53, 0.3, -0.13], [-0.25, 4.7, -0.67], [0.09, -0.26, 4.07]]}, {"site": "In", "mean": 3.79, "tensor": [[3.94, 0.04, 0.22], [0.23, 3.5, 0.16], [-0.13, 0.16, 3.92]]}, {"site": "Ta1", "mean": 7.4, "tensor": [[7.84, -0.75, -0.02], [0.39, 7.15, 0.15], [-0.57, -0.26, 7.21]]}, {"site": "Ta2", "mean": 6.77, "tensor": [[6.3, 0.19, -0.09], [-0.12, 7.11, 0.59], [0.56, 0.51, 6.89]]}, {"site": "O1", "mean": -2.78, "tensor": [[-3.21, 0.56, 0.66], [0.7, -2.91, -0.19], [0.78, -0.33, -2.22]]}, {"site": "O2", "mean": -3.05, "tensor": [[-3.53, -1.7, -0.97], [-1.92, -4.01, -0.54], [-0.9, -0.59, -1.62]]}, {"site": "O3", "mean": -2.8, "tensor": [[-2.93, 0.95, -0.84], [0.82, -3.62, 0.05], [-0.77, 0.14, -1.85]]}, {"site": "O4", "mean": -2.88, "tensor": [[-2.19, 0.24, 0.65], [0.14, -1.47, 0.51], [0.73, 0.61, -4.97]]}, {"site": "O5", "mean": -2.9, "tensor": [[-2.07, -0.38, -0.32], [-0.53, -1.53, 0.5], [-0.23, 0.32, -5.09]]}, {"site": "O6", "mean": -2.91, "tensor": [[-3.35, 1.46, 1.0], [1.34, -3.61, -0.56], [0.9, -0.24, -1.76]]}, {"site": "O7", "mean": -2.73, "tensor": [[-3.58, -1.09, -0.37], [-1.05, -1.87, 0.18], [-0.57, 0.2, -2.75]]}, {"site": "O8", "mean": -2.66, "tensor": [[-2.73, 0.18, 0.21], [0.25, -3.44, -0.16], [0.11, -0.27, -1.81]]}], "infrared_active_frequencies_cm-1": [71, 99, 105, 140, 152, 159, 176, 181, 190, 199, 211, 232, 256, 265, 281, 289, 295, 299, 334, 346, 384, 406, 412, 456, 465, 495, 587, 596, 607, 619, 672, 818, 851], "permittivity_that_each_adds": [7.48, 2.85, 0.17, 2.9, 1.57, 1.3, 0.95, 0.56, 0.64, 2.01, 1.61, 0.86, 0.87, 1.65, 1.24, 1.04, 0.47, 0.71, 1.0, 0.31, 0.25, 0.81, 0.08, 0.33, 0.67, 0.14, 0.35, 0.21, 0.25, 0.13, 0.04, 0.04, 0.0], "other_optical_frequencies_cm-1": [51, 62, 80, 91, 95, 116, 120, 146, 156, 161, 177, 199, 203, 239, 244, 263, 283, 321, 326, 340, 351, 358, 389, 400, 414, 424, 444, 482, 528, 582, 587, 611, 621, 656, 721, 872], "highest_polar_longitudinal_frequency_cm-1": 854}, "structure": {"cell": {"a": 5.368, "b": 7.6, "c": 7.643, "alpha": 100.68, "beta": 91.41, "gamma": 91.85}, "sites": [["Bi", "2i", 0.2477, 0.12, 0.3693], ["In", "2i", 0.2186, 0.1818, 0.8665], ["Ta", "2i", 0.2519, 0.6791, 0.8255], ["Ta", "2i", 0.2788, 0.654, 0.3196], ["O", "2i", 0.0241, 0.8347, 0.3746], ["O", "2i", 0.0694, 0.4429, 0.2918], ["O", "2i", 0.0891, 0.906, 0.8213], ["O", "2i", 0.1317, 0.6782, 0.0596], ["O", "2i", 0.3647, 0.6714, 0.5643], ["O", "2i", 0.4114, 0.4376, 0.8009], ["O", "2i", 0.4313, 0.199, 0.1037], ["O", "2i", 0.4912, 0.8877, 0.3154]], "relaxed_in": "r²SCAN", "starting_structure": "a calculated one from the Alexandria database"}, "ground_state": {"method": "r²SCAN", "program": "dft", "energy_above_hull_meV_per_atom": 29, "magnetic_order": "none"}, "notes_on_the_results": {"notes": ["The k-mesh may be coarse for the vibrations. It wasn't refined further, since a small error in their forces would change the static permittivity by under 4%.", "Of the 33.5 that the ions add to the mean permittivity, 7.48 comes from the vibration at 71 cm⁻¹ (kinetic energy 68% Bi and 17% Ta), 2.90 from that at 140 cm⁻¹ (35% In, 34% Ta and 24% O) and 2.85 from that at 99 cm⁻¹ (63% Bi and 23% Ta). The polar vibrations' mean frequency, weighted by what each adds and taken over inverse squares, is 120 cm⁻¹.", "The lowest optical vibration's kinetic energy is 55% Bi and 35% Ta, and the highest one's 99% O.", "The structure's symmetry forbids piezoelectricity.", "The remaining notes are on the crystal's structure and ground state.", "Without spin–orbit coupling, a wide gap in r²SCAN of an oxide of Bi is typically within about 10% of the measured edge of absorption."]}, "run_times": {"this_property": ["r²SCAN DFPT Γ-point phonons, permittivity and Born charges with their ground state (24 atoms, 36 k-points, further k-points of its own for the field's response): 1.9 min on 16 vCPUs (Intel Xeon)."]}}